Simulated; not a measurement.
{"formula": "VRuP", "space_group": "Pnma", "property": "orbital make-up of the electronic states", "method": {"name": "r²SCAN, with Löwdin's projections of the states", "program": "our DFT code", "known_error": "In our tests on 61 crystals, our DFT code and VASP agreed within 0.05 eV on a centre and 1 point on a share nine times in ten, but another choice of orbitals often changes a share by 10 to 60% of itself, and typically moves a centre by 0.1 eV, or by 0.3 for an early metal's d and 0.7 for a metal's p."}, "notes": ["Our DFT code projects the states on free atoms' orbitals, made orthogonal by Löwdin's method, and our own script averages over energy, so counts and shares are approximate.", "A shell's centre is the mean energy of the middle 80% of its filled states, over all its element's atoms, and its marks are the means around their 10% and 90% points. Its count includes its share of the bonds, so a formally empty shell has one too.", "Energies are from the Fermi level, and states are counted down to −12 eV, or −17 for V 3d and P 3p. A shell may have gaps between its marks, so its centre is a mean and needn't be a level. Weight in a distant band can pull a mark far out, and the centre too.", "Densities of states are of both spins, and are converged to about 5%, except beside narrow peaks and in dips. Those at the Fermi level are averaged over about 0.1 eV, so beside a steep edge they take in its tail.", "The rest of the states lies in shells that aren't named, such as most elements' outer s, or in no orbital, as between the atoms. Most metals' empty p shells aren't projected on, so their neighbours' counts and shares take in part of that weight.", "The remaining notes are on the crystal's structure and ground state.", "r²SCAN can give a metal moments that are too large, or that the real one lacks, and can choose the wrong order.", "r²SCAN's large moments on V made several metals' volumes over 5% too large in our tests."], "values": {"filled_shells": {"V 3d": {"electrons_per_atom": 3.9, "centre_eV": -1.71, "lower_mark_eV": -5.2, "upper_mark_eV": -0.3}, "Ru 4d": {"electrons_per_atom": 7.3, "centre_eV": -3.15, "lower_mark_eV": -6.1, "upper_mark_eV": -1.0}, "P 3p": {"electrons_per_atom": 3.6, "centre_eV": -5.25, "lower_mark_eV": -6.9, "upper_mark_eV": -2.0}}, "states_at_the_fermi_level_per_eV_per_atom": 0.27, "mean_states_per_eV_per_atom_in_ranges_from_the_fermi_level": {"−1.5 to 0 eV": 0.9, "−0.3 to 0 eV": 0.52, "0 to 0.3 eV": 0.23, "0 to 1.5 eV": 0.61}, "shares_at_the_fermi_level_percent": {"V 3d": 62, "Ru 4d": 27, "P 3p": 6, "the rest": 5}, "states_at_the_fermi_level_per_eV_per_atom_of_its_element": {"V 3d": 0.5, "Ru 4d": 0.21, "P 3p": 0.049}}, "structure": {"cell": {"a": 6.041, "b": 3.812, "c": 6.903}, "sites": [["V", "4c", 0.0249, 0.25, 0.1741], ["Ru", "4c", 0.1539, 0.25, 0.5588], ["P", "4c", 0.2698, 0.25, 0.8759]], "relaxed_in": "r²SCAN", "starting_structure": "a calculated one, made by putting other elements into a structure from the Materials Project or the Crystallography Open Database and relaxing it with the learned potential PET-OMat"}, "ground_state": {"method": "r²SCAN", "program": "our DFT code", "energy_above_hull_meV_per_atom": 0, "magnetic_order": "antiferromagnetic"}, "notes_on_the_results": {"notes": ["Within 1.5 eV of the Fermi level the density of states, per eV and atom and averaged over about 0.1 eV, is highest (1.27) at −1.45 eV. It stays above half of that from −2.93 to −0.23 eV, which reaches beyond those 1.5 eV. Within 1.5 eV of the Fermi level it is lowest (0.20) at +0.10 eV."]}, "run_times": {"this_property": ["Our DFT code, r²SCAN single point with density of states (12 atoms, 270 k-points, 1,870-point k-mesh for the density of states, spin-polarised): 91 s on 16 vCPUs (AMD EPYC)."]}}